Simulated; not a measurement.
{"formula": "Mn3Sb2", "space_group": "R-3m", "property": "Bader charges", "method": {"name": "r²SCAN, with Bader's analysis of the density", "program": "our DFT code", "known_error": "In our tests on over 100 crystals, our DFT code's and VASP's mean charges of an element differed by 0.01 e in the median, and by about 0.3 e at most, in perchlorates, where our DFT code's match a calculation with all the electrons."}, "notes": ["Sites are numbered by element in the order of the structure's list, and are given only where an element's atoms differ by 0.05 e or more.", "A Bader charge is not an oxidation state: in a salt it's usually smaller, and in an alloy it also counts how the atoms share the space.", "Our own script averages the atoms' charges, and gives any maximum of the density on a bond between two like atoms of a non-metal or metalloid to those atoms.", "Electrons between the atoms, as in an electride, count as an atom's unless the density has a maximum there.", "The values leave out spin–orbit coupling.", "The remaining notes are on the crystal's structure and ground state.", "r²SCAN can give a metal moments that are too large, or that the real one lacks, and can choose the wrong order.", "r²SCAN's large moments on Mn made several metals' volumes over 5% too large in our tests."], "caution": "The crystal's structure or ground state is in some doubt; see the notes after the results.", "values": {"mean_charges_e": {"Mn": 0.44, "Sb": -0.66}, "charges_of_unlike_sites_e": {"Sb1": -0.8, "Sb2": -0.52}, "mean_basin_volumes_Å3": {"Mn": 13.5, "Sb": 28.5}}, "structure": {"cell": {"a": 5.726, "c": 20.646}, "sites": [["Mn", "18h", 0.1638, 0.8362, 0.4424], ["Sb", "6c", 0, 0, 0.1119], ["Sb", "6c", 0, 0, 0.3316]], "relaxed_in": "r²SCAN", "starting_structure": "a calculated one from the Alexandria database"}, "ground_state": {"method": "r²SCAN", "program": "our DFT code", "energy_above_hull_meV_per_atom": 89, "magnetic_order": "antiferromagnetic"}, "notes_on_the_results": {"notes": ["The remaining notes are on the crystal's structure and ground state.", "Another structure of this formula, one built by analogy with a form of Mn₃As₂, in space group C2/m, lies 41 meV per atom below the crystal.", "A non-collinear magnetic order, of which none was calculated, is likely to be lower.", "In its magnetic order, a distortion strains the crystal by up to 2.9% and shifts atoms by up to 0.04 Å, which is averaged out in the structure that is given."]}, "run_times": {"this_property": ["Our DFT code, r²SCAN single point with Bader charges (20 atoms, 243 k-points, spin-polarised): 2.1 min on 16 vCPUs (AMD EPYC)."]}}